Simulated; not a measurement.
{"material": "HfGa₂ on GaN(0001)", "family": "contacts to nitride semiconductors", "design": {"semiconductor": "GaN", "face": "(0001)", "contact": "HfGa2"}, "name": "HfGa₂ on GaN(0001)", "semiconductor": "GaN", "semiconductor_face": "(0001)", "contact": "HfGa2", "contact_structure": "relaxed from COD 1522868", "contact_space_group": "I4_1/amd", "spin": "none, so any magnetic order is left out", "terminating_element": null, "segregated_element": null, "method": "Periodic cells of alternating semiconductor and contact, each with two interfaces and its own orientation of the contact, which takes the strain. The learned potential PET-MAD chose each cell's endings and arrangement. Our DFT code then relaxed all but the semiconductor's middle in r²SCAN (PAW, 480 eV). A barrier joins r²SCAN's Fermi level to the bulk's HSE06 band edges through the electrostatic potential in that middle, with spin–orbit coupling in the valence edge. It is the named face's, and the interface energy is the mean of that face's and the opposite one's. The interface energy is against the bulk semiconductor and the strained contact, whose strain energy is the learned potential's, at the chemical potentials given, which are in the middle of any range that is left free, and against the pure element for any added atoms. That with no reservoir has each cell at the potentials that favour it least, of those that the two crystals allow. A relaxation has settled once its forces are under 0.12 eV/Å and the next step promises under 0.03 eV, or once they are under 0.35 eV/Å and two steps have gained under 0.03 eV.", "check_against_measurements": {"summary": "This method failed its comparison with measurements on such contacts. Against published electron barriers of 13 contacts on GaN and AlN, it was 1.16 eV off (root mean square), though studies of n-type and p-type layers differ by more than that among themselves. Within one study, the difference between two contacts was 1.00 eV off, which is worse than the 0.42 eV of predicting none. AlGaN₂, BN, most compounds and interface energies are unchecked. That comparison came before the search was made to favour stoichiometric faces, and a rerun of most of its cases was still worse than predicting none. The calculated gaps of GaN and AlN are 3.15 and 5.61 eV, against a measured 3.43 (Liu et al., MRS Proceedings) and 6.02 (Physical Review B 82, 075208, 2010). So these values are this method's, and aren't known to be a real contact's.", "properties": {}}, "notes": ["on this polar face the barrier is rough, as the potential's slope in the semiconductor's middle is followed in a straight line to the face", "every interface is clean and at 0 K; the search lets the outer 3 to 4 Å of each crystal mix, which for a reactive metal can take up most or all of the contact, as that may be only 11 Å thick", "the search is short and can miss the lowest arrangement, and the barriers have no image lowering or band bending", "the k-mesh is shifted to leave out the zone's centre, so states at a band's very edge aren't sampled; a negative barrier means that the Fermi level lies in the band, and its size is rough", "VASP supplied the band edges' small steps from the k-mesh to the true extrema, and the spin–orbit shift", "in choosing the cells, any more or less N than a stoichiometric face has was priced at whichever end of the semiconductor's range of chemical potentials favours it least", "the search could add or remove outer atoms, so the element that meets the contact needn't be the one that usually ends this face"], "caution": "Some of these results are doubtful; see the notes after them.", "electron_barrier_eV": 0.27, "hole_barrier_eV": 2.89, "hse06_band_gap_eV": 3.15, "interface_energy_J_per_m2": 0.88, "interface_energy_with_no_reservoir_J_per_m2": 1.57, "values_are": "means over the cells", "cells_without_a_result": 0, "barrier_standard_error_eV": 0.27, "barrier_standard_error_is": "from the 0.27 eV by which such a contact's cells usually scatter", "chemical_potentials_against_the_elements_eV": {"Ga": -0.38, "N": -0.93, "Hf": -0.75}, "cells": [{"contact_face": "(001)", "contact_strains_percent": [-3.1, -6.8], "area_angstrom2": 44.0, "formula": "Ga85Hf24N47", "electron_barrier_eV": 0.27, "hole_barrier_eV": 2.89, "interface_energy_J_per_m2": 0.88, "rough_electron_barrier_at_the_opposite_face_eV": 0.67, "k_mesh": [6, 4, 1], "largest_force_eV_per_angstrom": 0.108, "relaxation_settled": true, "thickest_mixed_layer_angstrom": 1.5, "contact_atoms": 66, "contact_atoms_over_3.6_angstrom_from_the_semiconductors": 48, "structure_from_the_learned_potential": {"lattice_angstrom": [[0.0, 5.523, 0.0], [-7.971, -2.761, 0.0], [-2.869, -3.158, 48.998]], "species": ["Ga", "Ga", "Hf", "Hf", "Hf", "Ga", "Ga", "Ga", "Ga", "N", "Hf", "Hf", "Hf", "N", "N", "N", "N", "N", "Ga", "Ga", "Ga", "Ga", "Ga", "N", "N", "N", "N", "N", "Ga", "Ga", "Ga", "Ga", "Ga", "N", "N", "N", "N", "N", "Ga", "Ga", "Ga", "Ga", "Ga", "N", "N", "N", "N", "N", "Ga", "Ga", "Ga", "Ga", "Ga", "N", "N", "N", "N", "N", "Ga", "Ga", "Ga", "Ga", "Ga", "N", "N", "N", "N", "N", "Ga", "Ga", "Ga", "Ga", "Ga", "N", "N", "N", "N", "N", "Ga", "Ga", "Ga", "Ga", "Ga", "Ga", "N", "N", "N", "Ga", "Ga", "Ga", "N", "Ga", "N", "N", "Ga", "Ga", "N", "N", "N", "N", "Ga", "Hf", "Hf", "Hf", "N", "Ga", "Ga", "Ga", "Hf", "Hf", "Hf", "Ga", "Ga", "Ga", "Ga", "Ga", "Ga", "Ga", "Ga", "Ga", "Hf", "Hf", "Hf", "Ga", "Ga", "Ga", "Ga", "Ga", "Ga", "Hf", "Hf", "Hf", "Ga", "Ga", "Ga", "Ga", "Ga", "Ga", "Hf", "Hf", "Hf", "Ga", "Ga", "Ga", "Ga", "Ga", "Ga", "Hf", "Hf", "Hf", "Ga", "Ga", "Ga", "Ga", "Ga", "Ga"], "cartesian_positions_angstrom": [[-6.131, -1.066, -15.81], [-3.473, 1.743, -15.314], [-0.829, 1.653, -15.924], [-3.473, -1.053, -15.988], [-6.13, 1.701, -15.764], [-0.849, 4.412, -15.39], [-2.348, 0.239, -13.616], [-7.311, -0.056, -13.625], [-4.749, -1.899, -13.597], [-6.113, 1.659, -13.528], [-1.977, 2.945, -12.927], [-7.691, -2.689, -12.888], [-4.779, 0.992, -12.045], [-1.633, 2.794, -10.831], [-7.928, -2.732, -10.79], [-4.786, 2.606, -10.641], [-3.29, 0.01, -10.698], [-6.253, 0.055, -10.706], [-7.926, -0.84, -10.186], [-1.636, 4.666, -10.162], [-4.779, -1.053, -9.997], [-3.108, 1.832, -9.936], [-6.444, 1.845, -9.911], [0.004, 1.86, -8.204], [-1.591, 4.616, -8.19], [-4.783, -0.956, -8.073], [-3.161, 1.843, -8.044], [-6.397, 1.845, -8.026], [-0.033, 0.035, -7.471], [-1.556, 2.792, -7.472], [-6.384, -0.023, -7.45], [-3.178, -0.022, -7.454], [-4.776, 2.745, -7.403], [-6.38, -0.007, -5.515], [-3.184, -0.006, -5.516], [-4.78, 2.755, -5.484], [-0.011, 0.012, -5.529], [-1.581, 2.77, -5.53], [0.0, 1.843, -4.857], [-4.781, -0.919, -4.857], [-6.386, 1.84, -4.865], [-1.592, 4.604, -4.859], [-3.176, 1.839, -4.864], [0.0, 1.841, -2.917], [-4.783, -0.92, -2.917], [-6.377, 1.841, -2.917], [-1.594, 4.602, -2.917], [-3.188, 1.841, -2.917], [-6.377, 0.0, -2.277], [-3.188, 0.0, -2.277], [-4.783, 2.761, -2.277], [0.0, 0.0, -2.277], [-1.594, 2.761, -2.277], [-6.377, 0.0, -0.32], [-3.188, 0.0, -0.32], [-4.783, 2.761, -0.32], [0.0, 0.0, -0.32], [-1.594, 2.761, -0.32], [0.0, 1.841, 0.32], [-4.783, -0.92, 0.32], [-6.377, 1.841, 0.32], [-1.594, 4.602, 0.32], [-3.188, 1.841, 0.32], [0.0, 1.841, 2.277], [-4.783, -0.92, 2.277], [-6.377, 1.841, 2.277], [-1.594, 4.602, 2.277], [-3.188, 1.841, 2.277], [-6.377, 0.0, 2.917], [-3.188, 0.0, 2.917], [-4.783, 2.761, 2.917], [0.0, 0.0, 2.917], [-1.594, 2.761, 2.917], [-6.382, -0.004, 4.883], [-3.189, -0.005, 4.881], [-4.78, 2.762, 4.891], [-0.005, 0.001, 4.893], [-1.592, 2.761, 4.88], [-0.004, 1.845, 5.506], [-4.784, -0.912, 5.5], [-6.378, 1.836, 5.488], [-1.601, 4.596, 5.502], [-3.178, 1.835, 5.488], [-6.389, -0.004, 8.088], [-6.377, 1.829, 7.463], [-3.171, 1.828, 7.452], [-1.61, 4.587, 7.481], [-4.764, 2.761, 8.004], [-7.979, 2.749, 8.037], [-1.621, 2.76, 8.118], [-4.782, -0.898, 7.483], [-3.178, 0.009, 8.107], [-7.99, -0.912, 7.499], [-4.734, 2.768, 9.935], [-4.781, -0.973, 10.692], [-8.006, -1.033, 10.748], [-7.936, 2.718, 9.983], [-1.658, 2.715, 10.151], [-3.174, -0.0, 10.106], [-6.416, -0.02, 10.148], [-6.315, 1.916, 10.631], [-3.318, 1.788, 11.108], [-1.45, 4.547, 11.089], [-6.457, 0.288, 12.831], [-0.429, 3.877, 12.774], [-5.674, 2.922, 12.929], [-1.042, 1.458, 13.131], [-3.734, -0.92, 13.106], [-3.644, 1.487, 14.636], [-0.999, 4.042, 14.718], [-6.351, -1.412, 15.299], [-6.31, 1.338, 15.427], [-1.078, 1.268, 15.575], [-3.628, 4.152, 15.566], [-2.375, -0.06, 17.384], [-7.713, -0.028, 17.371], [-4.964, 2.65, 17.339], [-7.716, 2.638, 17.369], [-4.975, -0.002, 17.359], [-2.365, 2.691, 17.334], [-1.027, 4.053, 19.474], [-6.346, -1.469, 19.429], [-3.701, 1.314, 19.482], [-1.026, 1.295, 20.024], [-6.349, 1.293, 20.023], [-3.694, 4.07, 20.027], [-7.673, 2.682, 21.775], [-5.021, -0.086, 21.781], [-2.361, 2.68, 21.784], [-2.361, -0.082, 22.3], [-7.674, -0.081, 22.298], [-5.022, 2.677, 22.298], [-3.687, 4.06, 24.298], [-1.031, 1.3, 24.299], [-6.345, 1.296, 24.3], [-3.683, 1.302, 24.299], [-1.025, 4.064, 24.302], [-6.343, -1.461, 24.297], [-2.358, -0.086, 26.305], [-7.674, -0.087, 26.308], [-5.018, 2.676, 26.299], [-5.017, -0.086, 26.752], [-2.36, 2.681, 26.757], [-7.673, 2.672, 26.763], [-3.694, 1.295, 28.552], [-1.03, 4.056, 28.586], [-6.341, -1.465, 28.566], [-3.689, 4.056, 29.044], [-1.038, 1.296, 29.025], [-6.34, 1.295, 29.046], [-5.016, -0.101, 31.073], [-2.354, 2.659, 31.069], [-7.687, 2.709, 31.056], [-2.376, -0.044, 31.084], [-7.675, -0.118, 31.056], [-5.016, 2.677, 31.064]]}, "structure_relaxed_in_r2scan": {"lattice_angstrom": [[0.0, 5.523, 0.0], [-7.971, -2.761, 0.0], [-2.672, -3.331, 48.724]], "species": ["Ga", "Ga", "Hf", "Hf", "Hf", "Ga", "Ga", "Ga", "Ga", "N", "Hf", "Hf", "Hf", "N", "N", "N", "N", "N", "Ga", "Ga", "Ga", "Ga", "Ga", "N", "N", "N", "N", "N", "Ga", "Ga", "Ga", "Ga", "Ga", "N", "N", "N", "N", "N", "Ga", "Ga", "Ga", "Ga", "Ga", "N", "N", "N", "N", "N", "Ga", "Ga", "Ga", "Ga", "Ga", "N", "N", "N", "N", "N", "Ga", "Ga", "Ga", "Ga", "Ga", "N", "N", "N", "N", "N", "Ga", "Ga", "Ga", "Ga", "Ga", "N", "N", "N", "N", "N", "Ga", "Ga", "Ga", "Ga", "Ga", "Ga", "N", "N", "N", "Ga", "Ga", "Ga", "N", "Ga", "N", "N", "Ga", "Ga", "N", "N", "N", "N", "Ga", "Hf", "Hf", "Hf", "N", "Ga", "Ga", "Ga", "Hf", "Hf", "Hf", "Ga", "Ga", "Ga", "Ga", "Ga", "Ga", "Ga", "Ga", "Ga", "Hf", "Hf", "Hf", "Ga", "Ga", "Ga", "Ga", "Ga", "Ga", "Hf", "Hf", "Hf", "Ga", "Ga", "Ga", "Ga", "Ga", "Ga", "Hf", "Hf", "Hf", "Ga", "Ga", "Ga", "Ga", "Ga", "Ga", "Hf", "Hf", "Hf", "Ga", "Ga", "Ga", "Ga", "Ga", "Ga"], "cartesian_positions_angstrom": [[-6.165, -0.926, -15.542], [-3.512, 1.848, -15.399], [-0.855, 1.808, -15.816], [-3.521, -0.948, -15.835], [-6.179, 1.852, -15.719], [-0.894, 4.56, -15.259], [-2.324, 0.445, -13.632], [-7.452, 0.233, -13.592], [-4.781, -1.926, -13.465], [-6.108, 1.839, -13.448], [-2.057, 3.103, -12.835], [-7.66, -2.458, -12.853], [-4.778, 0.771, -12.219], [-1.629, 2.813, -10.769], [-7.944, -2.7, -10.759], [-4.786, 2.608, -10.659], [-3.3, -0.002, -10.675], [-6.26, 0.042, -10.669], [-7.93, -0.821, -10.153], [-1.628, 4.69, -10.141], [-4.787, -1.07, -10.0], [-3.157, 1.828, -9.984], [-6.41, 1.847, -9.966], [0.004, 1.859, -8.161], [-1.596, 4.618, -8.154], [-4.785, -0.955, -8.055], [-3.166, 1.839, -8.051], [-6.399, 1.846, -8.036], [-0.025, 0.028, -7.475], [-1.57, 2.784, -7.48], [-6.382, -0.012, -7.462], [-3.185, -0.015, -7.465], [-4.78, 2.74, -7.426], [-6.38, -0.004, -5.506], [-3.186, -0.004, -5.507], [-4.781, 2.753, -5.486], [-0.008, 0.01, -5.515], [-1.587, 2.769, -5.519], [-0.002, 1.844, -4.869], [-4.782, -0.921, -4.87], [-6.385, 1.839, -4.874], [-1.594, 4.604, -4.87], [-3.18, 1.838, -4.874], [0.0, 1.841, -2.917], [-4.783, -0.92, -2.917], [-6.377, 1.841, -2.917], [-1.594, 4.602, -2.917], [-3.188, 1.841, -2.917], [-6.377, 0.0, -2.277], [-3.188, 0.0, -2.277], [-4.783, 2.761, -2.277], [0.0, 0.0, -2.277], [-1.594, 2.761, -2.277], [-6.377, 0.0, -0.32], [-3.188, 0.0, -0.32], [-4.783, 2.761, -0.32], [0.0, 0.0, -0.32], [-1.594, 2.761, -0.32], [0.0, 1.841, 0.32], [-4.783, -0.92, 0.32], [-6.377, 1.841, 0.32], [-1.594, 4.602, 0.32], [-3.188, 1.841, 0.32], [0.0, 1.841, 2.277], [-4.783, -0.92, 2.277], [-6.377, 1.841, 2.277], [-1.594, 4.602, 2.277], [-3.188, 1.841, 2.277], [-6.377, 0.0, 2.917], [-3.188, 0.0, 2.917], [-4.783, 2.761, 2.917], [0.0, 0.0, 2.917], [-1.594, 2.761, 2.917], [-6.383, -0.004, 4.87], [-3.19, -0.001, 4.869], [-4.781, 2.766, 4.877], [-0.009, 0.002, 4.879], [-1.596, 2.764, 4.868], [-0.01, 1.847, 5.512], [-4.784, -0.908, 5.51], [-6.38, 1.838, 5.493], [-1.605, 4.598, 5.515], [-3.181, 1.836, 5.501], [-6.401, 0.002, 8.112], [-6.377, 1.837, 7.442], [-3.175, 1.828, 7.45], [-1.612, 4.592, 7.477], [-4.768, 2.767, 8.028], [-7.973, 2.756, 8.057], [-1.621, 2.76, 8.142], [-4.789, -0.894, 7.471], [-3.187, 0.008, 8.141], [-7.995, -0.911, 7.475], [-4.738, 2.781, 9.934], [-4.809, -0.956, 10.757], [-8.01, -1.016, 10.774], [-7.932, 2.738, 9.981], [-1.66, 2.73, 10.13], [-3.185, 0.01, 10.113], [-6.453, 0.011, 10.086], [-6.322, 1.915, 10.651], [-3.321, 1.794, 11.114], [-1.45, 4.543, 11.102], [-6.306, 0.216, 12.854], [-0.273, 3.787, 12.64], [-5.605, 2.9, 12.952], [-1.128, 1.401, 13.085], [-3.551, -1.108, 13.134], [-3.574, 1.345, 14.599], [-0.887, 3.985, 14.549], [-6.155, -1.489, 15.329], [-6.222, 1.236, 15.449], [-0.915, 1.217, 15.548], [-3.452, 4.058, 15.628], [-2.194, -0.114, 17.408], [-7.559, -0.096, 17.41], [-4.816, 2.585, 17.395], [-7.552, 2.577, 17.398], [-4.808, -0.082, 17.4], [-2.199, 2.621, 17.36], [-0.854, 3.984, 19.496], [-6.179, -1.516, 19.468], [-3.525, 1.25, 19.505], [-0.852, 1.242, 20.169], [-6.18, 1.243, 20.146], [-3.527, 4.0, 20.146], [-7.503, 2.616, 21.809], [-4.854, -0.142, 21.794], [-2.194, 2.621, 21.804], [-2.192, -0.144, 22.366], [-7.505, -0.14, 22.376], [-4.852, 2.624, 22.367], [-3.519, 4.0, 24.333], [-0.871, 1.244, 24.338], [-6.181, 1.24, 24.34], [-3.524, 1.238, 24.343], [-0.864, 4.006, 24.349], [-6.184, -1.522, 24.348], [-2.196, -0.136, 26.338], [-7.512, -0.137, 26.342], [-4.854, 2.621, 26.325], [-4.854, -0.138, 26.673], [-2.197, 2.623, 26.687], [-7.51, 2.627, 26.685], [-3.528, 1.253, 28.544], [-0.873, 4.01, 28.565], [-6.186, -1.524, 28.542], [-3.533, 4.017, 28.932], [-0.872, 1.245, 28.963], [-6.185, 1.245, 28.939], [-4.867, -0.149, 30.914], [-2.2, 2.639, 30.914], [-7.524, 2.642, 30.928], [-2.219, -0.096, 30.943], [-7.521, -0.145, 30.928], [-4.856, 2.623, 30.932]]}}], "notes_on_the_results": {"notes": ["in cell 1 one or more of the contact's atoms have at least four N neighbours, as in their nitride, which the mixed layer's thickness can miss; the barrier is that of this reacted interface", "at electron barriers under 0.29 eV the Fermi level is inside r²SCAN's own conduction band, whose electrons may hold the barrier up", "in its cell the two crystals have mixed, so the interface isn't abrupt: the barrier there is that of the mixed layer found, and not of the contact's own crystal and face, and the interface energy includes the heat of that reaction, as far as this thin cell and short search let it go", "the search could add or remove atoms at the chemical potentials given, as if from a reservoir, and the interface energy includes what that gained; had the two crystals been their only source, with pure elements left over, the same cells would give 1.57 J/m², or less if those elements reacted in turn"]}, "run_times": ["structure search with the learned potential PET-MAD (156 atoms): 728 s on 16 vCPUs (AMD EPYC).", "r²SCAN relaxation in our DFT code (156 atoms): 1,163 s on 16 vCPUs (AMD EPYC).", "r²SCAN single point in our DFT code (156 atoms): 2,026 s on 16 vCPUs (AMD EPYC)."]}